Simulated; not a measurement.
{"material": "amorphous Al₉₅La₅ oxide", "nominal_atomic_percent": {"Al": 38.0, "La": 2.0, "O": 60.0}, "how_its_cells_were_made": "The learned potential PET-MAD-S 1.6 cooled 6 melts of about 100 atoms (starting temperature 3100 to 3600 K) at 68 to 80 K/ps, with its pressure corrected to DFT's, to 45% of their starting temperature, and then to 300 K in a few ps. VASP, in r²SCAN+rVV10 without spin, then relaxed each glass's atoms and volume at 0 K. Springs kept the hot anions from pairing. So fast a quench leaves more disorder than a real glass has, and the composition may really crystallise or unmix.", "cells": 6, "density": {"method": "The volume that VASP's r²SCAN+rVV10 gave after the learned potential's quench.", "known_error": "It was 4% from the measured density (root mean square) in 45 oxide glasses and dense films.", "g_per_cm3": 3.4}, "thermal_conductivity": {"method": "Calculated by the harmonic theory of Allen and Feldman, in r²SCAN+rVV10 without spin, by our plane-wave PAW DFT code. That relaxed each cell's atoms again at its volume, to 0.003 eV/Å, and found its force constants by perturbation theory, at 500 eV and Γ. They were interpolated to 4×4×4 wavevectors, with the long-ranged forces of the Born charges. A mode's diffusivity sums its couplings to the others by the heat flux, and we gave that sum's delta function a Gaussian's standard deviation of 1.5 meV, which is four spacings of the lower half of the modes. The modes have Bose–Einstein statistics, and the structure is frozen at every temperature. Anharmonicity, the long free paths of sound waves, any electrons' heat and a film's interfaces are left out.", "known_error": "It usually reads low, and it failed its check on films. For about 55 bulk oxide glasses at room temperature, it gave a median 0.8 of the measured value, and 0.65 to 1.1 for eight in ten. About a quarter of those were measured as diffusivities, which we multiplied by our own heat capacities. For 19 oxide and nitride films the median was 0.8 too, but that range was 0.5 to 1.6, and it predicted the changes between one laboratory's films no better than assuming none. In–Zn and In–Ga–Zn oxides read 0.45 to 0.75, and no oxide of Hf or Zr could be checked. Other temperatures are nearly unchecked, and the cold values can be much lower still, as Si₃N₄'s was at 100 K.", "numerical_tests": "In tests on three to fourteen oxide cells each, other k-points, a higher cutoff or HSE06 moved the value at 300 K by under 2%. Twice the atoms moved Al₂O₃'s by 2%, and SiO₂'s by −1 ± 8%. VASP's force constants, with our own sum, agreed within 3% in two cells.", "cautions": ["Some of these results are doubtful; see the notes after them."], "at_300_k_w_per_m_k": 1.4, "its_standard_error_over_the_cells": 0.02, "by_cell_at_300_k_w_per_m_k": {"1": 1.31, "2": 1.4, "3": 1.43, "4": 1.41, "5": 1.44, "6": 1.43}, "thermal_diffusivity_at_300_k_mm2_per_s": 0.576, "by_temperature_w_per_m_k": {"100 K": 0.518, "150 K": 0.833, "200 K": 1.08, "250 K": 1.27, "300 K": 1.4, "400 K": 1.58, "500 K": 1.68, "600 K": 1.74}, "notes_on_the_results": {"cautions": ["In cell 6, some interpolated modes away from Γ are imaginary, and are left out.", "In cells 1 and 6, halving or doubling the Gaussian changes the value at 100 K by 10 to 12%."]}}, "minimum_thermal_conductivity": {"method": "Cahill and Pohl's formula, for comparison, with the speeds of sound from Voigt's averages of VASP's r²SCAN+rVV10 elastic constants. For those a learned potential proposed how the ions follow a strain.", "known_error": "For about 75 oxides and nitrides, the value at 300 K was a median 1.0 times the measured one, and 0.7 to 1.6 for eight in ten. Such cells' Young's moduli average about a fifth under the measured ones, so the speeds are probably a tenth low.", "longitudinal_and_transverse_speeds_km_per_s": [7.46, 4.07], "at_300_k_w_per_m_k": 1.4, "at_high_temperature_w_per_m_k": 1.7}, "thermodynamics": {"method": "Our harmonic sums over the same r²SCAN+rVV10 modes of our DFT code, at constant volume.", "known_error": "They weren't checked against measurements. They leave out anharmonicity, expansion, the glass transition and the configurational entropy.", "heat_capacity_j_per_g_k": {"100 K": 0.208, "150 K": 0.366, "200 K": 0.507, "250 K": 0.624, "300 K": 0.717, "400 K": 0.844, "500 K": 0.921, "600 K": 0.969}, "vibrational_entropy_at_300_k_j_per_k_and_mole_of_atoms": 13.5, "zero_point_energy_mev_per_atom": 89.4}, "vibrations": {"method": "Our sums over the same harmonic r²SCAN+rVV10 modes and Allen–Feldman diffusivities of our DFT code, with the cells pooled. A participation ratio is 1 where all atoms share a mode's energy equally.", "known_error": "They weren't checked against measurements. In four cells of various glasses, VASP's wavenumbers agreed within about 5 cm⁻¹ (root mean square). So small a cell describes the lowest band poorly, and overstates a localised mode's participation ratio.", "columns": ["per cent of the modes", "their mean diffusivity in mm²/s", "per cent of the conductivity at 300 K", "their mean participation ratio at Γ", "per cent of the infrared intensity at Γ, by the Born charges of every cell"], "by_wavenumber_per_cm": {"0 to 100": [2.9, 1.109, 8.5, 0.15, 0.6], "100 to 200": [10.5, 0.719, 19.3, 0.44, 2.0], "200 to 300": [14.2, 0.666, 22.4, 0.5, 4.6], "300 to 400": [14.7, 0.609, 19.0, 0.5, 9.5], "400 to 500": [12.6, 0.549, 12.7, 0.48, 11.9], "500 to 600": [11.9, 0.456, 8.4, 0.44, 18.3], "600 to 700": [11.4, 0.338, 4.9, 0.39, 20.5], "700 to 800": [9.8, 0.274, 2.7, 0.3, 17.0], "800 to 900": [7.8, 0.262, 1.6, 0.22, 11.2], "900 to 1000": [4.0, 0.23, 0.6, 0.11, 3.9], "1000 to 1100": [0.3, 0.092, 0.0, 0.03, 0.4]}}, "dielectric_response": {"method": "Perturbation theory in r²SCAN+rVV10 by our DFT code, on a shifted 2×2×2 mesh, with the ions' part from the harmonic modes at Γ. One soft mode can dominate that part in a cell, so these are medians over every cell.", "known_error": "These weren't themselves checked against measurements. In 356 oxide cells both constants were a median 2% above those of a method in VASP, whose static constant erred by about 25% against measured oxides. That one was 1.6 to 1.8 times too high for five of nine films with much La or Zr, and only 0.4 to 0.6 of the four highest measured constants, those of Nb₂O₅, SrTa₂O₆, LaLuO₃ and a bismuth borate.", "electronic_dielectric_constant": 2.9, "static_dielectric_constant": 9.41, "mean_born_charges_e": {"Al": 2.76, "La": 3.88, "O": -1.88}}, "run_times": ["r²SCAN+rVV10 relaxation, perturbation theory with a field and Allen–Feldman sums in our DFT code, 6 runs (100 atoms): 314 to 352 s each on 16 vCPUs (AMD EPYC)."]}